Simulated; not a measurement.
{"formula": "La5TaN6", "space_group": "C2/m", "property": "electric field gradients and quadrupole couplings", "method": {"name": "r²SCAN", "program": "dft", "known_error": "In our tests on 74 crystals, 83 quadrupole couplings of various elements lay typically 10% from the measured ones, and within 25% four times in five, though small ones can be far off."}, "notes": ["The gradients are for atoms at rest. Vzz is the tensor's principal value of largest size. A coupling is the size of eQVzz/h, for the isotope's tabulated quadrupole moment Q (Stone, IAEA, INDC(NDS)-0833, 2021). A site's number counts its element's sites in the structure's order.", "Spin–orbit coupling is left out, which can move the gradients at and beside Ta. In our tests it moved some heavy elements' by next to nothing, and Bi's in Bi₂Se₃ by over half.", "At La1, La2, La3 and Ta, a coarser mesh of k-points may change the gradient by up to a quarter, or by 0.04 × 10²¹ V/m² where it is small."], "structure": {"cell": {"a": 6.247, "b": 10.846, "c": 6.188, "beta": 109.19}, "sites": [["La", "2a", 0, 0, 0], ["La", "4g", 0, 0.337, 0], ["La", "4h", 0, 0.1675, 0.5], ["Ta", "2d", 0, 0.5, 0.5], ["N", "4i", 0.2868, 0, 0.7277], ["N", "8j", 0.215, 0.3582, 0.7164]], "relaxed_in": "r²SCAN", "starting_structure": "a calculated one from the Alexandria database"}, "values": {"sites": {"La1": {"Vzz_1e21_V_per_m2": -23.6, "asymmetry": 0.65, "isotope": "139La", "quadrupole_coupling_size_MHz": 117, "highest_NQR_line_MHz": 24.0}, "La2": {"Vzz_1e21_V_per_m2": -15.9, "asymmetry": 0.31, "isotope": "139La", "quadrupole_coupling_size_MHz": 79.1, "highest_NQR_line_MHz": 16.8}, "La3": {"Vzz_1e21_V_per_m2": 12.4, "asymmetry": 0.13, "isotope": "139La", "quadrupole_coupling_size_MHz": 61.8, "highest_NQR_line_MHz": 13.2}, "Ta": {"Vzz_1e21_V_per_m2": 9.47, "asymmetry": 0.04, "isotope": "181Ta", "quadrupole_coupling_size_MHz": 726, "highest_NQR_line_MHz": 156}, "N1": {"Vzz_1e21_V_per_m2": 1.65, "asymmetry": 0.17, "Vzz_axis": "towards a neighbouring Ta", "isotope": "14N", "quadrupole_coupling_size_MHz": 0.815, "highest_NQR_line_MHz": 0.645}, "N2": {"Vzz_1e21_V_per_m2": 1.52, "asymmetry": 0.2, "Vzz_axis": "towards a neighbouring Ta", "isotope": "14N", "quadrupole_coupling_size_MHz": 0.752, "highest_NQR_line_MHz": 0.601}}}, "ground_state": {"method": "r²SCAN", "program": "dft", "energy_above_hull_meV_per_atom": 40, "magnetic_order": "none"}, "notes_on_the_results": {"notes": ["By Löwdin's projections, N1's p orbital along the axis of Vzz holds 1.37 electrons, and the two across it 1.39 each on average; N2's p orbital along the axis of Vzz holds 1.37 electrons, and the two across it 1.39 each on average. These counts move charge from anions to cations, so they compare only between sites with like neighbours, and to about 0.03 electron. In our tests an imbalance of under 0.2 electron followed the gradient poorly."]}, "run_times": {"this_property": ["r²SCAN single point with electric field gradients, 2 runs (12 atoms): 8 s (8×8×8 k-mesh) and 17 s (972 k-points) on 16 vCPUs (AMD EPYC).", "r²SCAN single point (12 atoms, 8×8×8 k-mesh): 15 s on 16 vCPUs (AMD EPYC).", "Together these used 11 vCPU-minutes."]}}